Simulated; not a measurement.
{"material": "Re on AlGaN₂(000-1)", "family": "contacts to nitride semiconductors", "design": {"semiconductor": "AlGaN2", "face": "(000-1)", "contact": "Re"}, "name": "Re on AlGaN₂(000-1)", "semiconductor": "AlGaN2", "semiconductor_face": "(000-1)", "contact": "Re", "contact_structure": "hcp", "contact_space_group": "P6_3/mmc", "spin": "none, so any magnetic order is left out", "terminating_element": null, "segregated_element": null, "method": "Periodic cells of alternating semiconductor and contact, each with two interfaces and its own orientation of the contact, which takes the strain. The learned potential PET-MAD chose each cell's endings and arrangement. Our DFT code then relaxed all but the semiconductor's middle in r²SCAN (PAW, 480 eV). A barrier joins r²SCAN's Fermi level to the bulk's HSE06 band edges through the electrostatic potential in that middle, with spin–orbit coupling in the valence edge. It is the named face's, and the interface energy is the mean of that face's and the opposite one's. The interface energy is against the bulk semiconductor and the strained contact, whose strain energy is the learned potential's, at the chemical potentials given, which are in the middle of any range that is left free, and against the pure element for any added atoms. That with no reservoir has each cell at the potentials that favour it least, of those that the two crystals allow with the difference between the two mixed elements held as given. A relaxation has settled once its forces are under 0.12 eV/Å and the next step promises under 0.03 eV, or once they are under 0.35 eV/Å and two steps have gained under 0.03 eV.", "check_against_measurements": {"summary": "This method failed its comparison with measurements on such contacts. Against published electron barriers of 13 contacts on GaN and AlN, it was 1.16 eV off (root mean square), though studies of n-type and p-type layers differ by more than that among themselves. Within one study, the difference between two contacts was 1.00 eV off, which is worse than the 0.42 eV of predicting none. AlGaN₂, BN, most compounds and interface energies are unchecked. That comparison came before the search was made to favour stoichiometric faces, and a rerun of most of its cases was still worse than predicting none. The calculated gaps of GaN and AlN are 3.15 and 5.61 eV, against a measured 3.43 (Liu et al., MRS Proceedings) and 6.02 (Physical Review B 82, 075208, 2010). So these values are this method's, and aren't known to be a real contact's.", "properties": {}}, "notes": ["across this face the ordered alloy is a stack of pure planes, and each face is tried with only three of its four endings, so which parent compound's layer the contact meets, and a surplus of up to a plane, needn't be a preference", "on this polar face the barrier is rough, as the potential's slope in the semiconductor's middle is followed in a straight line to the face", "every interface is clean and at 0 K; the search lets the outer 3 to 4 Å of each crystal mix, which for a reactive metal can take up most or all of the contact, as that may be only 11 Å thick", "the search is short and can miss the lowest arrangement, and the barriers have no image lowering or band bending", "the k-mesh is shifted to leave out the zone's centre, so states at a band's very edge aren't sampled; a negative barrier means that the Fermi level lies in the band, and its size is rough", "VASP supplied the band edges' small steps from the k-mesh to the true extrema, and the spin–orbit shift", "the two mixed elements' chemical potentials differ as the energies of formation of AlN and GaN do, or as nearly as the contact allows", "in choosing the cells, any more or less N than a stoichiometric face has was priced at whichever end of the semiconductor's range of chemical potentials favours it least", "AlGaN₂ is an ordered crystal, which stands for the alloy with equal parts", "the search could add or remove outer atoms, so the element that meets the contact needn't be the one that usually ends this face"], "caution": "Some of these results are doubtful; see the notes after them.", "electron_barrier_eV": 1.51, "hole_barrier_eV": 2.68, "hse06_band_gap_eV": 4.18, "interface_energy_J_per_m2": 2.05, "interface_energy_with_no_reservoir_J_per_m2": 2.55, "values_are": "means over the cells", "cells_without_a_result": 0, "barrier_standard_error_eV": 0.19, "barrier_standard_error_is": "from the 0.27 eV by which such a contact's cells usually scatter", "chemical_potentials_against_the_elements_eV": {"Al": -2.6, "Ga": -0.65, "N": -0.65, "Re": 0.0}, "cells": [{"contact_face": "(0001)", "contact_strains_percent": [0.6, 0.6], "area_angstrom2": 60.0, "formula": "Al28Ga28N63Re54", "electron_barrier_eV": 1.66, "hole_barrier_eV": 2.53, "interface_energy_J_per_m2": 1.94, "rough_electron_barrier_at_the_opposite_face_eV": 2.19, "k_mesh": [4, 4, 1], "largest_force_eV_per_angstrom": 0.052, "relaxation_settled": true, "thickest_mixed_layer_angstrom": 0.0, "contact_atoms": 54, "contact_atoms_over_3.6_angstrom_from_the_semiconductors": 29, "structure_from_the_learned_potential": {"lattice_angstrom": [[6.291, 5.448, 0.0], [-7.864, 2.724, 0.0], [0.355, -2.228, 34.604]], "species": ["Re", "Re", "Re", "Re", "Re", "Re", "Re", "Re", "Re", "Re", "Re", "Re", "Re", "Re", "Re", "Re", "Re", "Re", "N", "N", "N", "N", "N", "N", "N", "Ga", "Ga", "Ga", "Ga", "Ga", "Ga", "Ga", "N", "N", "N", "N", "N", "N", "N", "Al", "Al", "Al", "Al", "Al", "Al", "Al", "N", "N", "N", "N", "N", "N", "N", "Ga", "Ga", "Ga", "Ga", "Ga", "Ga", "Ga", "N", "N", "N", "N", "N", "N", "N", "Al", "Al", "Al", "Al", "Al", "Al", "Al", "N", "N", "N", "N", "N", "N", "N", "Ga", "Ga", "Ga", "Ga", "Ga", "Ga", "Ga", "N", "N", "N", "N", "N", "N", "N", "Al", "Al", "Al", "Al", "Al", "Al", "Al", "N", "N", "N", "N", "N", "N", "N", "Ga", "Ga", "Ga", "Ga", "Ga", "Ga", "Ga", "N", "N", "N", "N", "N", "N", "N", "Al", "Al", "Al", "Al", "Al", "Al", "Al", "N", "N", "N", "N", "N", "N", "N", "Re", "Re", "Re", "Re", "Re", "Re", "Re", "Re", "Re", "Re", "Re", "Re", "Re", "Re", "Re", "Re", "Re", "Re", "Re", "Re", "Re", "Re", "Re", "Re", "Re", "Re", "Re", "Re", "Re", "Re", "Re", "Re", "Re", "Re", "Re", "Re"], "cartesian_positions_angstrom": [[-5.067, 2.498, -13.333], [2.263, 2.548, -13.34], [0.169, 0.705, -13.243], [-2.43, 1.612, -13.226], [4.364, 4.328, -13.229], [1.731, 5.259, -13.226], [-0.351, 3.446, -13.19], [-2.975, 4.329, -13.201], [-0.896, 6.16, -13.182], [-6.048, 3.751, -11.182], [1.272, 3.75, -11.033], [0.684, 6.521, -11.023], [-3.516, 2.759, -11.03], [-0.801, 1.934, -10.994], [3.319, 5.534, -10.998], [-4.077, 5.498, -11.007], [-1.403, 4.645, -10.983], [-1.933, 7.392, -10.971], [0.439, 0.783, -9.82], [-3.034, 4.244, -9.799], [-0.254, 3.471, -9.79], [1.712, 5.325, -9.774], [-0.887, 6.206, -9.76], [-2.39, 1.571, -9.749], [4.262, 4.257, -9.723], [1.572, 6.246, -7.966], [-6.401, 3.619, -8.018], [-3.133, 3.666, -7.929], [-1.65, 0.966, -7.929], [3.276, 3.7, -7.963], [-1.528, 6.346, -7.885], [-0.006, 3.629, -7.881], [-4.764, 2.695, -7.446], [1.643, 2.728, -7.396], [6.222, 5.452, -7.267], [-1.586, 2.751, -7.229], [-3.11, 5.457, -7.233], [3.143, 5.457, -7.224], [0.02, 5.422, -7.213], [-4.732, 2.716, -5.44], [-3.138, 5.45, -5.356], [-1.576, 2.727, -5.353], [0.011, 5.441, -5.344], [-0.015, 0.002, -5.373], [1.597, 2.72, -5.424], [3.146, 5.452, -5.353], [-6.288, 3.631, -4.849], [3.143, 3.629, -4.809], [-3.167, 3.624, -4.823], [-1.567, 6.356, -4.795], [-1.575, 0.91, -4.792], [0.019, 3.616, -4.814], [1.573, 6.371, -4.81], [-6.291, 3.632, -2.846], [3.145, 3.632, -2.846], [-3.145, 3.632, -2.846], [-1.573, 6.356, -2.846], [-1.573, 0.908, -2.846], [0.0, 3.632, -2.846], [1.573, 6.356, -2.846], [-4.718, 2.724, -2.178], [-3.145, 5.448, -2.178], [-1.573, 2.724, -2.178], [0.0, 5.448, -2.178], [0.0, 0.0, -2.178], [1.573, 2.724, -2.178], [3.145, 5.448, -2.178], [-4.718, 2.724, -0.286], [-3.145, 5.448, -0.286], [-1.573, 2.724, -0.286], [0.0, 5.448, -0.286], [0.0, 0.0, -0.286], [1.573, 2.724, -0.286], [3.145, 5.448, -0.286], [-6.291, 3.632, 0.286], [3.145, 3.632, 0.286], [-3.145, 3.632, 0.286], [-1.573, 6.356, 0.286], [-1.573, 0.908, 0.286], [0.0, 3.632, 0.286], [1.573, 6.356, 0.286], [-6.291, 3.632, 2.252], [3.145, 3.632, 2.252], [-3.145, 3.632, 2.252], [-1.573, 6.356, 2.252], [-1.573, 0.908, 2.252], [0.0, 3.632, 2.252], [1.573, 6.356, 2.252], [-4.718, 2.724, 2.919], [-3.145, 5.448, 2.919], [-1.573, 2.724, 2.919], [0.0, 5.448, 2.919], [0.0, 0.0, 2.919], [1.573, 2.724, 2.919], [3.145, 5.448, 2.919], [-4.716, 2.725, 4.802], [-3.145, 5.45, 4.802], [-1.572, 2.726, 4.801], [0.001, 5.449, 4.811], [0.002, 0.0, 4.801], [1.573, 2.724, 4.802], [3.146, 5.448, 4.801], [-6.289, 3.633, 5.398], [3.145, 3.63, 5.398], [-3.146, 3.634, 5.398], [-1.579, 6.359, 5.394], [-1.572, 0.908, 5.384], [0.001, 3.625, 5.394], [1.579, 6.361, 5.394], [-1.573, 0.91, 7.32], [3.151, 3.626, 7.345], [-6.286, 3.643, 7.346], [-3.156, 3.634, 7.346], [-1.58, 6.358, 7.345], [0.003, 3.628, 7.345], [1.577, 6.364, 7.346], [-0.0, 5.45, 7.966], [-0.008, 0.026, 8.024], [3.169, 5.446, 8.024], [-1.59, 2.707, 8.024], [1.586, 2.727, 8.053], [-4.726, 2.738, 8.056], [-3.152, 5.438, 8.054], [0.002, 5.45, 9.848], [-1.538, 8.139, 9.879], [3.1, 5.438, 9.88], [-1.559, 2.771, 9.88], [1.554, 2.747, 9.929], [-3.117, 5.457, 9.93], [-4.725, 2.7, 9.933], [-1.539, 6.368, 10.376], [-0.026, 3.655, 10.376], [1.568, 6.324, 10.379], [3.17, 3.652, 10.576], [-3.141, 3.603, 10.577], [-6.319, 3.648, 10.58], [-1.572, 0.908, 10.662], [-0.023, 1.136, 12.384], [4.14, 4.894, 12.383], [-2.551, 2.14, 12.387], [-1.155, 6.532, 12.486], [1.514, 5.907, 12.49], [-0.357, 3.907, 12.487], [2.245, 3.128, 12.663], [-5.409, 3.103, 12.667], [-3.132, 4.659, 12.662], [5.762, 5.143, 14.55], [-1.045, 2.42, 14.544], [3.146, 6.057, 14.553], [1.04, 4.26, 14.678], [-1.547, 5.138, 14.673], [0.506, 6.94, 14.681], [-3.668, 3.3, 14.73], [3.697, 3.345, 14.725], [1.542, 1.528, 14.731], [4.2, 4.86, 16.905], [1.596, 5.758, 16.904], [2.109, 3.035, 16.923], [-1.075, 6.663, 16.897], [-0.527, 3.908, 16.896], [-0.028, 1.198, 16.9], [-3.14, 4.84, 16.928], [-2.596, 2.099, 16.893], [-5.247, 3.028, 16.932], [3.672, 3.328, 19.16], [1.026, 4.228, 19.117], [1.55, 1.524, 19.116], [-1.564, 5.135, 19.148], [-1.05, 2.421, 19.174], [5.771, 5.151, 19.158], [-3.649, 3.314, 19.114], [3.162, 6.055, 19.14], [0.51, 6.948, 19.111]]}, "structure_relaxed_in_r2scan": {"lattice_angstrom": [[6.291, 5.448, 0.0], [-7.864, 2.724, 0.0], [0.35, -2.214, 34.601]], "species": ["Re", "Re", "Re", "Re", "Re", "Re", "Re", "Re", "Re", "Re", "Re", "Re", "Re", "Re", "Re", "Re", "Re", "Re", "N", "N", "N", "N", "N", "N", "N", "Ga", "Ga", "Ga", "Ga", "Ga", "Ga", "Ga", "N", "N", "N", "N", "N", "N", "N", "Al", "Al", "Al", "Al", "Al", "Al", "Al", "N", "N", "N", "N", "N", "N", "N", "Ga", "Ga", "Ga", "Ga", "Ga", "Ga", "Ga", "N", "N", "N", "N", "N", "N", "N", "Al", "Al", "Al", "Al", "Al", "Al", "Al", "N", "N", "N", "N", "N", "N", "N", "Ga", "Ga", "Ga", "Ga", "Ga", "Ga", "Ga", "N", "N", "N", "N", "N", "N", "N", "Al", "Al", "Al", "Al", "Al", "Al", "Al", "N", "N", "N", "N", "N", "N", "N", "Ga", "Ga", "Ga", "Ga", "Ga", "Ga", "Ga", "N", "N", "N", "N", "N", "N", "N", "Al", "Al", "Al", "Al", "Al", "Al", "Al", "N", "N", "N", "N", "N", "N", "N", "Re", "Re", "Re", "Re", "Re", "Re", "Re", "Re", "Re", "Re", "Re", "Re", "Re", "Re", "Re", "Re", "Re", "Re", "Re", "Re", "Re", "Re", "Re", "Re", "Re", "Re", "Re", "Re", "Re", "Re", "Re", "Re", "Re", "Re", "Re", "Re"], "cartesian_positions_angstrom": [[-5.045, 2.517, -13.298], [2.281, 2.534, -13.303], [0.22, 0.71, -13.207], [-2.404, 1.621, -13.236], [4.398, 4.329, -13.235], [1.757, 5.26, -13.188], [-0.318, 3.446, -13.195], [-2.948, 4.334, -13.19], [-0.853, 6.154, -13.195], [-6.038, 3.751, -11.148], [1.277, 3.743, -11.026], [0.707, 6.519, -11.028], [-3.493, 2.775, -11.055], [-0.816, 1.928, -10.991], [3.341, 5.542, -11.025], [-4.052, 5.524, -11.029], [-1.388, 4.651, -10.979], [-1.925, 7.384, -10.988], [0.405, 0.762, -9.828], [-3.038, 4.257, -9.812], [-0.261, 3.453, -9.786], [1.745, 5.332, -9.792], [-0.882, 6.211, -9.765], [-2.4, 1.569, -9.749], [4.272, 4.278, -9.727], [1.578, 6.249, -7.977], [-6.402, 3.622, -8.017], [-3.145, 3.675, -7.937], [-1.665, 0.972, -7.949], [3.276, 3.698, -7.984], [-1.518, 6.353, -7.902], [-0.008, 3.623, -7.886], [-4.762, 2.698, -7.421], [1.638, 2.728, -7.371], [6.213, 5.456, -7.266], [-1.596, 2.754, -7.227], [-3.102, 5.466, -7.233], [3.142, 5.454, -7.218], [0.025, 5.42, -7.214], [-4.734, 2.717, -5.445], [-3.138, 5.453, -5.363], [-1.58, 2.729, -5.357], [0.01, 5.442, -5.35], [-0.018, 0.004, -5.38], [1.594, 2.72, -5.427], [3.144, 5.45, -5.356], [-6.291, 3.631, -4.837], [3.145, 3.63, -4.801], [-3.167, 3.628, -4.813], [-1.566, 6.358, -4.79], [-1.577, 0.913, -4.786], [0.015, 3.618, -4.805], [1.574, 6.369, -4.802], [-6.291, 3.632, -2.846], [3.145, 3.632, -2.846], [-3.145, 3.632, -2.846], [-1.573, 6.356, -2.846], [-1.573, 0.908, -2.846], [0.0, 3.632, -2.846], [1.573, 6.356, -2.846], [-4.718, 2.724, -2.178], [-3.145, 5.448, -2.178], [-1.573, 2.724, -2.178], [0.0, 5.448, -2.178], [0.0, 0.0, -2.178], [1.573, 2.724, -2.178], [3.145, 5.448, -2.178], [-4.718, 2.724, -0.286], [-3.145, 5.448, -0.286], [-1.573, 2.724, -0.286], [0.0, 5.448, -0.286], [0.0, 0.0, -0.286], [1.573, 2.724, -0.286], [3.145, 5.448, -0.286], [-6.291, 3.632, 0.286], [3.145, 3.632, 0.286], [-3.145, 3.632, 0.286], [-1.573, 6.356, 0.286], [-1.573, 0.908, 0.286], [0.0, 3.632, 0.286], [1.573, 6.356, 0.286], [-6.291, 3.632, 2.252], [3.145, 3.632, 2.252], [-3.145, 3.632, 2.252], [-1.573, 6.356, 2.252], [-1.573, 0.908, 2.252], [0.0, 3.632, 2.252], [1.573, 6.356, 2.252], [-4.718, 2.724, 2.919], [-3.145, 5.448, 2.919], [-1.573, 2.724, 2.919], [0.0, 5.448, 2.919], [0.0, 0.0, 2.919], [1.573, 2.724, 2.919], [3.145, 5.448, 2.919], [-4.717, 2.723, 4.81], [-3.147, 5.449, 4.81], [-1.574, 2.724, 4.808], [-0.001, 5.448, 4.819], [0.0, -0.001, 4.808], [1.571, 2.722, 4.81], [3.144, 5.446, 4.808], [-6.29, 3.63, 5.392], [3.144, 3.63, 5.392], [-3.147, 3.633, 5.392], [-1.58, 6.359, 5.389], [-1.574, 0.907, 5.378], [-0.002, 3.624, 5.387], [1.578, 6.358, 5.389], [-1.575, 0.906, 7.326], [3.148, 3.624, 7.352], [-6.288, 3.635, 7.352], [-3.156, 3.631, 7.352], [-1.581, 6.359, 7.352], [-0.002, 3.624, 7.349], [1.578, 6.358, 7.353], [-0.002, 5.446, 7.956], [-0.011, 0.019, 8.016], [3.166, 5.443, 8.015], [-1.588, 2.706, 8.01], [1.578, 2.722, 8.027], [-4.724, 2.729, 8.034], [-3.151, 5.44, 8.034], [-0.001, 5.445, 9.852], [-1.553, 8.146, 9.898], [3.11, 5.435, 9.899], [-1.563, 2.758, 9.891], [1.554, 2.739, 9.926], [-3.122, 5.452, 9.936], [-4.726, 2.695, 9.936], [-1.537, 6.369, 10.376], [-0.029, 3.654, 10.371], [1.565, 6.313, 10.374], [3.156, 3.645, 10.532], [-3.135, 3.607, 10.536], [-6.317, 3.634, 10.534], [-1.579, 0.913, 10.63], [-0.007, 1.154, 12.435], [4.161, 4.918, 12.463], [-2.555, 2.143, 12.431], [-1.151, 6.516, 12.502], [1.503, 5.925, 12.51], [-0.34, 3.898, 12.505], [2.251, 3.15, 12.652], [-5.418, 3.127, 12.67], [-3.131, 4.66, 12.67], [5.784, 5.153, 14.612], [-1.033, 2.436, 14.606], [3.14, 6.058, 14.62], [1.052, 4.258, 14.701], [-1.539, 5.155, 14.717], [0.524, 6.96, 14.701], [-3.652, 3.317, 14.732], [3.699, 3.351, 14.72], [1.559, 1.533, 14.734], [4.194, 4.859, 16.952], [1.581, 5.772, 16.953], [2.11, 3.038, 16.957], [-1.075, 6.66, 16.938], [-0.519, 3.918, 16.961], [-0.008, 1.205, 16.956], [-3.15, 4.851, 16.963], [-2.608, 2.118, 16.945], [-5.249, 3.043, 16.964], [3.711, 3.346, 19.177], [1.082, 4.242, 19.142], [1.584, 1.541, 19.144], [-1.529, 5.16, 19.15], [-1.001, 2.424, 19.175], [5.797, 5.156, 19.168], [-3.635, 3.331, 19.14], [3.181, 6.069, 19.148], [0.553, 6.972, 19.136]]}}, {"contact_face": "(0001)", "contact_strains_percent": [-1.2, -1.2], "area_angstrom2": 25.7, "formula": "Al12Ga12N26Re28", "electron_barrier_eV": 1.36, "hole_barrier_eV": 2.83, "interface_energy_J_per_m2": 2.16, "rough_electron_barrier_at_the_opposite_face_eV": 2.15, "k_mesh": [6, 6, 1], "largest_force_eV_per_angstrom": 0.214, "relaxation_settled": true, "thickest_mixed_layer_angstrom": 0.0, "contact_atoms": 28, "contact_atoms_over_3.6_angstrom_from_the_semiconductors": 18, "structure_from_the_learned_potential": {"lattice_angstrom": [[4.718, 2.724, 0.0], [-4.718, 2.724, 0.0], [0.53, 2.245, 36.796]], "species": ["Re", "Re", "Re", "Re", "Re", "Re", "Re", "Re", "N", "N", "Ga", "Ga", "Ga", "N", "N", "N", "Al", "Al", "Al", "N", "N", "N", "Ga", "Ga", "Ga", "N", "N", "N", "Al", "Al", "Al", "N", "N", "N", "Ga", "Ga", "Ga", "N", "N", "N", "Al", "Al", "Al", "N", "N", "N", "Ga", "Ga", "Ga", "N", "N", "N", "Al", "Al", "Al", "N", "N", "N", "Re", "Re", "Re", "Re", "Re", "Re", "Re", "Re", "Re", "Re", "Re", "Re", "Re", "Re", "Re", "Re", "Re", "Re", "Re", "Re"], "cartesian_positions_angstrom": [[-1.29, 2.752, -13.207], [1.029, 4.09, -13.2], [3.408, 2.747, -13.115], [1.053, 1.37, -13.089], [-2.145, 1.477, -11.035], [0.222, 2.797, -10.882], [-2.077, 4.101, -10.886], [-4.464, 2.698, -10.867], [3.295, 2.935, -9.725], [1.023, 1.404, -9.685], [3.154, 3.573, -7.878], [1.528, 0.946, -7.854], [0.03, 3.64, -8.085], [-1.563, 2.726, -7.376], [1.546, 2.761, -7.238], [0.008, -0.05, -7.243], [-1.562, 2.725, -5.41], [0.005, -0.019, -5.36], [1.561, 2.738, -5.358], [-3.135, 3.629, -4.828], [-1.568, 0.914, -4.823], [-0.013, 3.624, -4.798], [-3.145, 3.632, -2.846], [-1.573, 0.908, -2.846], [0.0, 3.632, -2.846], [-1.573, 2.724, -2.178], [0.0, 0.0, -2.178], [1.573, 2.724, -2.178], [-1.573, 2.724, -0.286], [0.0, 0.0, -0.286], [1.573, 2.724, -0.286], [-3.145, 3.632, 0.286], [-1.573, 0.908, 0.286], [0.0, 3.632, 0.286], [-3.145, 3.632, 2.252], [-1.573, 0.908, 2.252], [0.0, 3.632, 2.252], [-1.573, 2.724, 2.919], [0.0, 0.0, 2.919], [1.573, 2.724, 2.919], [-1.571, 2.722, 4.799], [-0.002, 0.002, 4.799], [1.576, 2.727, 4.8], [-3.145, 3.632, 5.386], [-1.573, 0.908, 5.413], [0.0, 3.633, 5.391], [-3.146, 3.634, 7.319], [-0.001, 3.634, 7.328], [-1.573, 0.911, 7.37], [1.549, 2.708, 8.034], [-1.578, 2.756, 8.038], [-4.692, 2.715, 8.037], [1.595, 2.737, 9.891], [4.699, 2.738, 9.895], [-1.573, 2.704, 9.897], [-1.573, 0.909, 10.309], [0.002, 3.632, 10.6], [1.571, 0.912, 10.672], [-1.574, 0.913, 12.45], [0.736, 2.306, 12.45], [-1.551, 3.659, 12.466], [0.781, 4.947, 12.459], [1.574, 3.622, 14.583], [-0.797, 2.273, 14.585], [3.937, 2.28, 14.589], [1.57, 0.909, 14.675], [0.78, 2.279, 16.902], [-1.566, 3.635, 16.901], [3.145, 3.634, 16.87], [0.781, 4.988, 16.904], [1.579, 3.627, 19.131], [3.929, 2.273, 19.155], [-0.787, 2.265, 19.14], [1.573, 0.909, 19.132], [0.786, 2.275, 21.413], [-1.57, 3.627, 21.399], [3.141, 3.638, 21.42], [0.796, 4.982, 21.38]]}, "structure_relaxed_in_r2scan": {"lattice_angstrom": [[4.718, 2.724, 0.0], [-4.718, 2.724, 0.0], [0.459, 2.106, 36.853]], "species": ["Re", "Re", "Re", "Re", "Re", "Re", "Re", "Re", "N", "N", "Ga", "Ga", "Ga", "N", "N", "N", "Al", "Al", "Al", "N", "N", "N", "Ga", "Ga", "Ga", "N", "N", "N", "Al", "Al", "Al", "N", "N", "N", "Ga", "Ga", "Ga", "N", "N", "N", "Al", "Al", "Al", "N", "N", "N", "Ga", "Ga", "Ga", "N", "N", "N", "Al", "Al", "Al", "N", "N", "N", "Re", "Re", "Re", "Re", "Re", "Re", "Re", "Re", "Re", "Re", "Re", "Re", "Re", "Re", "Re", "Re", "Re", "Re", "Re", "Re"], "cartesian_positions_angstrom": [[-1.281, 2.874, -13.218], [1.046, 4.218, -13.217], [3.406, 2.891, -13.125], [1.044, 1.533, -13.116], [-2.117, 1.566, -11.065], [0.243, 2.927, -10.882], [-2.076, 4.221, -10.938], [-4.439, 2.846, -10.931], [3.33, 3.02, -9.764], [1.071, 1.458, -9.693], [3.154, 3.584, -7.892], [1.529, 0.958, -7.856], [0.027, 3.634, -8.109], [-1.572, 2.729, -7.358], [1.555, 2.768, -7.224], [0.008, -0.041, -7.248], [-1.565, 2.733, -5.419], [0.002, -0.016, -5.372], [1.566, 2.743, -5.36], [-3.14, 3.633, -4.811], [-1.565, 0.921, -4.806], [-0.01, 3.628, -4.788], [-3.145, 3.632, -2.846], [-1.573, 0.908, -2.846], [0.0, 3.632, -2.846], [-1.573, 2.724, -2.178], [0.0, 0.0, -2.178], [1.573, 2.724, -2.178], [-1.573, 2.724, -0.286], [0.0, 0.0, -0.286], [1.573, 2.724, -0.286], [-3.145, 3.632, 0.286], [-1.573, 0.908, 0.286], [0.0, 3.632, 0.286], [-3.145, 3.632, 2.252], [-1.573, 0.908, 2.252], [0.0, 3.632, 2.252], [-1.573, 2.724, 2.919], [0.0, 0.0, 2.919], [1.573, 2.724, 2.919], [-1.57, 2.721, 4.807], [-0.002, 0.0, 4.81], [1.576, 2.726, 4.812], [-3.143, 3.63, 5.376], [-1.57, 0.91, 5.401], [-0.0, 3.632, 5.384], [-3.14, 3.626, 7.326], [-0.001, 3.631, 7.341], [-1.567, 0.915, 7.372], [1.566, 2.708, 7.988], [-1.576, 2.747, 8.027], [-4.697, 2.718, 8.007], [1.599, 2.732, 9.866], [4.705, 2.73, 9.895], [-1.567, 2.717, 9.93], [-1.574, 0.906, 10.313], [0.039, 3.622, 10.514], [1.551, 0.923, 10.609], [-1.612, 0.899, 12.468], [0.686, 2.33, 12.431], [-1.65, 3.644, 12.636], [0.717, 4.926, 12.517], [1.537, 3.608, 14.607], [-0.825, 2.249, 14.638], [3.9, 2.272, 14.655], [1.523, 0.9, 14.661], [0.733, 2.264, 16.978], [-1.626, 3.622, 16.955], [3.084, 3.626, 16.971], [0.735, 4.986, 16.972], [1.524, 3.621, 19.157], [3.881, 2.259, 19.169], [-0.835, 2.261, 19.148], [1.515, 0.9, 19.179], [0.733, 2.268, 21.443], [-1.629, 3.622, 21.461], [3.086, 3.63, 21.446], [0.729, 4.985, 21.438]]}}], "notes_on_the_results": {"notes": ["in cell 1 the two interfaces together hold much more N than the semiconductor's formula gives, as the search could add and remove atoms; a real contact with less N to draw on could have another barrier", "the search could add or remove atoms at the chemical potentials given, as if from a reservoir, and the interface energy includes what that gained; had the two crystals been their only source, with pure elements left over or the alloy's proportions shifted, the same cells would give 2.55 J/m², or less if those elements reacted in turn"]}, "run_times": ["structure search with the learned potential PET-MAD, 3 runs (71 to 173 atoms): 375 to 1,214 s each on 16 vCPUs (AMD EPYC).", "r²SCAN relaxation in our DFT code, 2 runs (78 to 173 atoms): 243 to 299 s each on 16 vCPUs (AMD EPYC).", "r²SCAN single point in our DFT code (173 atoms): 1,357 s on 16 vCPUs (AMD EPYC).", "r²SCAN single point in our DFT code (78 atoms): 66 s on 16 vCPUs (AMD EPYC)."]}